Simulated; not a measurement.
{"formula": "MnRh2Ir", "space_group": "I4/mmm", "property": "orbital make-up of the electronic states", "method": {"name": "r²SCAN, with Löwdin's projections of the states", "program": "our DFT code", "known_error": "In our tests on 61 crystals, our DFT code and VASP agreed within 0.05 eV on a centre and 1 point on a share nine times in ten, but another choice of orbitals often changes a share by 10 to 60% of itself, and typically moves a centre by 0.1 eV, or by 0.3 for an early metal's d and 0.7 for a metal's p."}, "notes": ["Our DFT code projects the states on free atoms' orbitals, made orthogonal by Löwdin's method, and our own script averages over energy, so counts and shares are approximate.", "A shell's centre is the mean energy of the middle 80% of its filled states, over all its element's atoms, and its marks are the means around their 10% and 90% points. Its count includes its share of the bonds, so a formally empty shell has one too.", "Energies are from the Fermi level, and states are counted down to −12 eV. A shell may have gaps between its marks, so its centre is a mean and needn't be a level. Weight in a distant band can pull a mark far out, and the centre too.", "Densities of states are of both spins, and are converged to about 5%, except beside narrow peaks and in dips. Those at the Fermi level are averaged over about 0.1 eV, so beside a steep edge they take in its tail.", "The rest of the states lies in shells that aren't named, such as most elements' outer s, or in no orbital, as between the atoms. Most metals' empty p shells aren't projected on, so their neighbours' counts and shares take in part of that weight.", "These states are calculated without spin–orbit coupling, which would split Ir 5d.", "The remaining notes are on the crystal's structure and ground state.", "r²SCAN can give a metal moments that are too large, or that the real one lacks, and can choose the wrong order."], "structure": {"cell": {"a": 3.798, "c": 7.654}, "sites": [["Mn", "2a", 0, 0, 0], ["Rh", "4d", 0, 0.5, 0.25], ["Ir", "2b", 0, 0, 0.5]], "relaxed_in": "r²SCAN", "starting_structure": "a calculated one from the Alexandria database"}, "values": {"filled_shells": {"Mn 3d": {"electrons_per_atom": 5.5, "centre_eV": -3.0, "lower_mark_eV": -5.3, "upper_mark_eV": -1.0}, "Rh 4d": {"electrons_per_atom": 8.3, "centre_eV": -3.04, "lower_mark_eV": -5.5, "upper_mark_eV": -0.8}, "Ir 5d": {"electrons_per_atom": 7.9, "centre_eV": -3.43, "lower_mark_eV": -5.6, "upper_mark_eV": -0.8}}, "states_at_the_fermi_level_per_eV_per_atom": 0.87, "mean_states_per_eV_per_atom_in_ranges_from_the_fermi_level": {"−1.5 to 0 eV": 1.15, "−0.3 to 0 eV": 0.86, "0 to 0.3 eV": 0.8, "0 to 1.5 eV": 0.8}, "shares_at_the_fermi_level_percent": {"Rh 4d": 49, "Ir 5d": 28, "Mn 3d": 15, "the rest": 9}, "states_at_the_fermi_level_per_eV_per_atom_of_its_element": {"Mn 3d": 0.51, "Rh 4d": 0.85, "Ir 5d": 0.96}}, "ground_state": {"method": "r²SCAN", "program": "our DFT code", "energy_above_hull_meV_per_atom": 2, "magnetic_order": "antiferromagnetic"}, "notes_on_the_results": {"notes": ["Within 1.5 eV of the Fermi level the density of states, per eV and atom and averaged over about 0.1 eV, is highest (1.55) at the lower end of that range. Within 1.5 eV of the Fermi level it is lowest (0.26) at +1.40 eV."]}, "run_times": {"this_property": ["Our DFT code, r²SCAN single point with density of states (8 atoms, 405 k-points, 2,601-point k-mesh for the density of states, spin-polarised): 13 s on 16 vCPUs (AMD EPYC)."]}}